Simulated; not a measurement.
{"formula": "CuSbS2", "space_group": "Pnma", "property": "the phonon spectrum, its stability, and the vibrational entropy and zero-point energy", "method": {"name": "harmonic phonons, starting from the crystal as relaxed in r²SCAN+rVV10", "program": "dft", "settings": {"functional": "r2SCAN"}, "run_in": "r²SCAN+rVV10", "as_run": ["Harmonic phonons with r²SCAN+rVV10, by frozen waves at 8 distinct wavevectors, interpolated by phonopy from a superlattice that is at least 7 Å across. The LO–TO splitting is from Born charges and ε∞ found by perturbation theory with r²SCAN."], "by_quantity": ["standard entropy: r²SCAN+rVV10, harmonic, at 298 K", "heat capacity: r²SCAN+rVV10, harmonic, at constant volume, at 298 K", "highest phonon at Γ without LO–TO splitting: r²SCAN+rVV10, harmonic"], "in_general": "Force constants come from frozen waves, after relaxing the crystal again if the functional is another, and the LO–TO splitting from Born charges. Anharmonicity is left out, so a structure that heat keeps stable can have imaginary modes. Soft modes depend strongly on the cell, and therefore on the functional. Nine in ten simple crystals' entropies lie within 6% of measured ones (76 tests; CRC Handbook; Robie and Hemingway, 1995). The DFT code gives the forces and Born charges. Our own scripts find the force constants and frequencies at the calculated wavevectors. phonopy interpolates between them, and the scripts sum over its modes."}, "notes": ["Harmonic phonons with r²SCAN+rVV10, by frozen waves at 8 distinct wavevectors, interpolated by phonopy from a superlattice that is at least 7 Å across. The LO–TO splitting is from Born charges and ε∞ found by perturbation theory with r²SCAN.", "Dispersion: every mode's frequency in cm⁻¹ along three lines from Γ, in the reciprocal axes of the conventional cell, up to the wave that doubles the primitive cell. A point with * is interpolated. At ζ = 0 the modes have the field of a long wave along that line. On a superlattice under 10 Å across, a low mode with * can be off by half or more, as one was in HfVGe."], "caution": "Some of these results are doubtful; see the notes after them.", "values": {"has_no_imaginary_phonon_by_r²SCAN+rVV10": true, "lowest_optical_phonon_at_Γ_(negative_if_imaginary)_by_r²SCAN+rVV10_in_cm⁻¹": 33, "highest_phonon_at_Γ_without_the_LO_shift_by_r²SCAN+rVV10_in_cm⁻¹": 347, "lowest_phonon_among_the_waves_that_double_the_cell_(negative_if_imaginary)_by_r²SCAN+rVV10_in_cm⁻¹": 24, "most_imaginary_phonon_(negative_or_0_if_there_is_none)_by_r²SCAN+rVV10_in_cm⁻¹": 0, "top_of_the_phonon_spectrum_by_r²SCAN+rVV10_in_cm⁻¹": 348, "mean_phonon_frequency_by_r²SCAN+rVV10_in_cm⁻¹": 179, "ratio_of_the_lowest_phonon_gap's_upper_edge_to_its_lower_(1_if_there_is_no_gap)_by_r²SCAN+rVV10": 1.1, "zero-point_energy_by_r²SCAN+rVV10_in_meV_per_atom": 33.2, "vibrational_entropy_at_298_K_by_r²SCAN+rVV10_in_J/(K·mol_of_atoms)": 34.4, "harmonic_heat_capacity_at_298_K_by_r²SCAN+rVV10_in_J/(K·mol_of_atoms)": 23.1}, "structure": {"cell": {"a": 6.045, "b": 3.772, "c": 14.409}, "sites": [["Cu", "4c", 0.2458, 0.25, 0.1736], ["Sb", "4c", 0.2738, 0.25, 0.9364], ["S", "4c", 0.1216, 0.25, 0.3224], ["S", "4c", 0.378, 0.25, 0.5986]], "relaxed_in": "r²SCAN+rVV10", "starting_structure": "a measured one from the Crystallography Open Database"}, "notes_on_the_results": {"notes": ["Stability: no mode is imaginary at the wavevectors that were calculated. Between them the interpolation dips to 23i cm⁻¹ in a few modes, which is probably its own error. Calculated directly at q = (0, 1/5, 0), where it gave 22i, the lowest mode is 39 cm⁻¹. A weak instability to a uniform strain can be missed. Here q is in the reciprocal axes of the conventional cell.", "At Γ the optical modes are at 33, 37, 43, 46, 52, 60, 62, 65, 66, 72, 72, 78, 91, 106, 110, 131, 133, 134, 145, 145, 150, 173, 173, 175, 186, 204, 210, 211, 231, 244, 253, 254, 258, 260, 262, 283, 287, 313, 318, 323, 329, 331, 335, 340 and 347 cm⁻¹. That is without the field of a longitudinal wave, with which the highest is 348 cm⁻¹. No mode elsewhere is higher.", "On the zone's boundary, where a wave doubles the cell, the lowest mode at each point is 24 cm⁻¹ at q = (0, 0, 1/2), 45 cm⁻¹ at q = (1/2, 0, 0), 45 cm⁻¹ at q = (1/2, 0, 1/2), 52 cm⁻¹ at q = (0, 1/2, 0), 57 cm⁻¹ at q = (0, 1/2, 1/2), 58 cm⁻¹ at q = (1/2, 1/2, 0) and 59 cm⁻¹ at q = (1/2, 1/2, 1/2). The softest has 62% of its kinetic energy on Sb, 20% on S and 17% on Cu, and moves the atoms mostly along b. Sb moves furthest.", "Branches, with each element's share of their kinetic energy: 24 from 0 to 155 cm⁻¹ (44% Sb, 42% Cu, 14% S); 24 from 170 to 348 cm⁻¹ (86% S). The gap between them is 15 cm⁻¹ wide, and the frequency of its upper edge is 1.10 times that of its lower edge.", "The mean frequency is 179 cm⁻¹. By element it is 121 for Cu, 107 for Sb and 243 for S. At 298 K the root-mean-square displacement along one axis, averaged over all directions, is 0.140 Å for Cu, 0.134 Å for Sb and 0.119 Å for S. No displacement here counts as a value, and each may be far off, since they rest on the longest waves, which the interpolation makes too soft.", "The zero-point energy is 33.2 meV per atom, and the vibrational free energy, with it, is −23 meV per atom at 298 K, −160 at 600 K and −400 at 1000 K. At 298 K the entropy is 34.4 and the heat capacity at constant volume 23.1 J/(K·mol of atoms), which is 93% of 3R. These leave out anharmonicity and thermal expansion.", "Along (ζ, 0, 0), ζ = 0: 0 (×3), 33, 37, 43, 46, 52, 60, 62, 65, 66, 72, 72, 78, 91, 106, 110, 131, 133, 134, 145, 145, 150, 173, 173, 175, 188, 204, 210, 211, 231, 244, 254, 258, 260, 262, 263, 283, 287, 313, 318, 329, 331, 335, 339, 340, 348; ζ = 1/4*: 30, 31, 40, 41, 47, 52, 60, 64, 66, 66, 66, 67, 69, 73, 77, 87, 94, 114, 124, 137, 140, 147, 150, 151, 171, 175, 180, 183, 205, 209, 214, 227, 244, 251, 262, 264, 264, 265, 279, 283, 317, 322, 325, 331, 334, 337, 339, 348; ζ = 1/2: 45 (×2), 47 (×2), 52 (×2), 65 (×2), 67 (×2), 73 (×2), 75 (×2), 79 (×2), 111 (×2), 129 (×2), 142 (×2), 155 (×2), 174 (×2), 181 (×2), 207 (×2), 220 (×2), 246 (×2), 266 (×2), 271 (×2), 272 (×2), 320 (×2), 327 (×2), 333 (×2), 345 (×2).", "Along (0, ζ, 0), ζ = 0: 0 (×3), 33, 37, 43, 46, 52, 60, 65, 66, 72, 72, 78, 79, 91, 106, 110, 131, 133, 134, 145, 145, 150, 173, 173, 175, 186, 210, 211, 231, 244, 253, 254, 258, 260, 262, 273, 283, 287, 313, 318, 323, 329, 331, 335, 340, 347; ζ = 1/4*: 16i, 46, 46, 50, 62, 66, 68, 74, 78, 80, 83, 84, 93, 99, 100, 101, 107, 113, 129, 130, 133, 134, 141, 142, 173, 174, 174, 176, 232, 233, 253, 257, 257, 260, 269, 269, 277, 278, 287, 287, 300, 305, 323, 324, 330, 332, 332, 334; ζ = 1/2: 52 (×2), 61 (×2), 69 (×2), 72 (×2), 83 (×2), 87 (×2), 98 (×2), 105 (×2), 119 (×2), 120 (×2), 138 (×2), 147 (×2), 178 (×2), 183 (×2), 241 (×2), 253 (×2), 259 (×2), 271 (×2), 290 (×2), 293 (×2), 301 (×2), 317 (×2), 330 (×2), 332 (×2).", "Along (0, 0, ζ), ζ = 0: 0 (×3), 33, 37, 43, 46, 52, 60, 62, 65, 66, 72, 72, 78, 91, 106, 110, 131, 134, 134, 145, 145, 150, 173, 175, 186, 200, 204, 210, 211, 231, 244, 253, 254, 258, 260, 262, 284, 287, 313, 322, 323, 329, 331, 335, 340, 347; ζ = 1/4*: 13, 13, 23, 30, 37, 39, 43, 55, 60, 62, 64, 67, 71, 74, 76, 87, 106, 108, 133, 133, 134, 143, 148, 151, 173, 175, 188, 198, 205, 210, 213, 227, 247, 253, 254, 257, 260, 261, 285, 287, 314, 320, 323, 327, 332, 335, 341, 346; ζ = 1/2: 24 (×2), 26 (×2), 41 (×2), 42 (×2), 63 (×2), 70 (×2), 70 (×2), 80 (×2), 107 (×2), 132 (×2), 139 (×2), 150 (×2), 174 (×2), 193 (×2), 208 (×2), 219 (×2), 251 (×2), 255 (×2), 261 (×2), 286 (×2), 316 (×2), 325 (×2), 334 (×2), 344 (×2)."], "on_the_method": {"caveats": ["Stability: no mode is imaginary at the wavevectors that were calculated. Between them the interpolation dips to 23i cm⁻¹ in a few modes, which is probably its own error."]}}, "run_times": {"this_calculation": ["r²SCAN+rVV10 single point, 2 runs (16 atoms): 44 s (80 k-points) and 99 s (96 k-points) on 4 vCPUs.", "r²SCAN+rVV10 single point, 71 runs: from 46 s (16 atoms, 96 k-points) to 9.9 min (80 atoms, 16 k-points) on 16 vCPUs, summing to 3.0 h.", "r²SCAN DFPT permittivity and Born charges with their ground state (16 atoms, 80 k-points, 448-point k-mesh for the field's response in a reduced basis): 4.3 min on 16 vCPUs (AMD EPYC).", "phonopy, phonon spectrum and thermal properties from given force constants (16 atoms): 3 s on 4 vCPUs (AMD EPYC).", "phonopy, phonon dispersion from given force constants (16 atoms): 1 s on 4 vCPUs (AMD EPYC).", "Together these used 49 vCPU-hours."]}}